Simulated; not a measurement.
{"formula": "Yb2Au3Sn2", "space_group": "R-3m", "property": "optical response and colour of a metal", "method": {"name": "r²SCAN", "program": "dft", "known_error": "In our tests on 21 metals, its reflectance near 633 nm missed the measured one by 4 percentage points in the median, but by 19 to 28 in copper, TiN and AuAl₂, and in an earlier test by 38 in VN."}, "notes": ["The spectrum is that of independent particles, without local fields or spin–orbit coupling. The free electrons' damping isn't calculated, but taken as 0.1 eV. The transitions between bands are smeared by 0.1 eV, and their lifetimes, which would smooth peaks and dips, are left out.", "A reflectance is a flat surface's at normal incidence, and the colour is that of its mirror reflection in daylight. They and ε are means over polarisations. The film is free-standing and has that mean ε, and the sunlight is AM1.5G. The sphere is far smaller than the wavelength, and a value for a range is a mean over photon energy. The dip is the lowest clear local minimum from 390 to 750 nm, and its place is only rough.", "r²SCAN puts the filled d bands of Au too high, so any transitions from them begin too low, in a true metal by some tenths of an eV. Correlation, which makes the electrons of a narrow f band heavier, is left out, so the real plasma energies are probably lower. r²SCAN misplaces the f levels of Yb, so the transitions from or to them are unreliable.", "The lowest plasmon is taken as the first energy at which ε₁ rises through zero with an ε₂ under 2, or under 5 if that zero is sharp. The strongest peak of energy loss can lie far higher. Over 8 eV ε₁ often grazes zero, so the plasmon can be many eV wide, and another zero could have counted. Its energy hasn't been tested against measurement.", "The remaining notes are on the crystal's structure and ground state.", "r²SCAN binds trivalent Yb too weakly, by about 0.6 eV for each Yb atom beyond its usual error, and divalent YbCl₂ by 0.4, in our tests against measurement. It also puts Yb's filled 4f levels too high, which narrows the gap of a compound of divalent Yb or closes it."], "caution": "The crystal's structure or ground state is in some doubt; see the notes after the results.", "values": {"unscreened_plasma_energy_of_free_electrons_eV": 2.72, "least_unscreened_plasma_energy_over_polarisations_eV": 2.03, "polarisation_of_plasmon_and_onset": "across c", "lowest_plasmon_eV": 12.43, "interband_onset_eV": null, "reflectance_percent": {"450 nm": 57, "550 nm": 62, "633 nm": 58, "650 nm": 57}, "permittivity_at_633_nm": {"ε1": -0.26, "ε2": 25}, "dip_in_reflectance": {"wavelength_nm": 670, "reflectance_percent": 56}, "interband_ε2": {"0.5 eV": 79, "0.75 eV": 62, "1 eV": 41, "1.25 eV": 31, "1.5 eV": 29, "2 eV": 26, "3 eV": 10, "5 eV": 6.8}, "plasmonic_quality_−ε1/ε2_at_633_nm": 0.01, "colour_CIELAB": {"L*": 83, "a*": -3, "b*": 3, "C*": 5}, "sunlight_absorbed_by_an_opaque_piece_percent": 38, "daylight_through_a_10_nm_film_percent": 20, "width_of_hyperbolic_range_eV": 0.0, "absorption_of_a_small_sphere_in_water_um2_per_um3": {"400 to 700 nm": 17, "700 to 1350 nm": 4.8}, "mean_interband_ε2_from_800_to_2500_nm": 47}, "structure": {"cell": {"a": 4.784, "c": 47.297}, "sites": [["Yb", "3a", 0, 0, 0], ["Yb", "3b", 0, 0, 0.5], ["Yb", "6c", 0, 0, 0.0776], ["Au", "6c", 0, 0, 0.1431], ["Au", "6c", 0, 0, 0.2986], ["Au", "6c", 0, 0, 0.4344], ["Sn", "6c", 0, 0, 0.2088], ["Sn", "6c", 0, 0, 0.3738]], "relaxed_in": "r²SCAN", "starting_structure": "a measured one from the Crystallography Open Database"}, "ground_state": {"method": "r²SCAN", "program": "dft", "energy_above_hull_meV_per_atom": 0, "magnetic_order": "none"}, "notes_on_the_results": {"notes": ["The free electrons' plasma energy is 2.72 eV (3.0 across c and 2.0 along c). The plasmon is given for light polarised across c, where the crystal conducts best. That polarisation's ε₁ first rises through zero at 0.44 eV, but with an ε₂ of 81 that is too damped to count as a plasmon. The lowest zero that is sharp, or has little loss, is the plasmon at 12.43 eV.", "For light polarised across c, the ε₂ of the transitions between bands is already over 1 at 0.3 eV, the lowest energy that is looked at, so no onset is given. A clear window, in which it stays under 1 just above the plasmon, is looked for only where the plasmon lies under 5 eV.", "At 633 nm, by axis, ε is 1.8 + 26i across c and −4.4 + 24i along c. Depending on the polarisation, it reflects 57% across c and 60% along c, a contrast of 3 points.", "The absorption of a small sphere of it in water has no strong, clear peak between 0.5 and 5 eV, but rises to 72 μm² per μm³ by 5 eV. The sphere's plasmon needs ε₁ near −3.5 and a small ε₂.", "From 3.94 eV to 4.24 eV, ε₁ is negative for one polarisation and positive for another, and that is the widest of several such stretches. But to count as hyperbolic it has to be larger in size than ε₂ in both, and no such range is 0.05 eV wide. Within that stretch it comes nearest at 4.04 eV, where ε is −1.2 + 8.0i across c and 0.27 + 6.7i along c.", "The remaining notes are on the crystal's structure and ground state.", "Spin–orbit coupling takes the ground state's density of states at the Fermi level from 0.60 to 2.70 per eV per atom. So large a change may come from a sharp peak, and is then unreliable."]}, "run_times": {"this_property": ["r²SCAN single point with independent-particle optics (14 atoms, 256 k-points, 242 bands, k·p interpolation between the k-points): 3.6 min on 4 vCPUs (AMD EPYC)."]}}